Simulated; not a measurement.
{"material": "amorphous As₄₄Ge₁₆P₇Se₃₃", "nominal_atomic_percent": {"As": 44.0, "Ge": 16.0, "P": 7.0, "Se": 33.0}, "how_its_cells_were_made": "A learned potential (a NEP) cooled 6 melts of about 100 atoms (starting temperature 1200 K) at 0.7 K/ps, under 0.3 GPa, and another, PET-MAD, annealed them. VASP, in r²SCAN+rVV10 without spin, then relaxed each glass's atoms and volume at 0 K. The melts were cooled under a load, which was chosen to bring six trial glasses near their measured densities. So fast a quench leaves more disorder than a real glass has, and the composition may really crystallise or unmix.", "cell": "Number 6 of 6. One cell's values scatter about the glass's.", "atoms_in_the_cell": {"As": 45, "Ge": 16, "P": 7, "Se": 34}, "structure": {"method": "A learned potential's quench, last relaxed in r²SCAN+rVV10 by our DFT code.", "cubic_cell_side_angstrom": 14.082, "positions_angstrom": {"As": [[5.79, 2.95, 7.56], [13.54, 3.73, 13.74], [9.77, 9.23, 10.25], [9.67, 4.28, 13.27], [8.89, 1.99, 8.6], [5.79, 0.59, 6.61], [4.6, 9.38, 9.17], [4.94, 10.61, 11.29], [11.43, 7.59, 11.24], [10.93, 13.53, 0.92], [1.87, 4.13, 14.08], [11.08, 2.31, 6.03], [8.21, 4.43, 1.18], [6.99, 4.44, 10.97], [13.8, 4.97, 11.61], [9.24, 10.58, 0.22], [4.31, 12.59, 9.88], [1.36, 11.16, 1.4], [0.69, 5.72, 6.61], [12.54, 6.67, 5.86], [4.13, 3.96, 5.98], [9.31, 12.87, 13.26], [11.68, 6.54, 8.94], [8.59, 2.66, 6.16], [5.79, 5.6, 5.16], [11.25, 5.59, 4.06], [10.93, 1.97, 1.03], [8.12, 2.54, 12.34], [12.58, 2.03, 2.89], [12.16, 11.48, 8.76], [5.41, 4.81, 12.81], [8.6, 6.1, 11.94], [3.37, 1.37, 12.7], [6.61, 7.04, 13.07], [1.73, 6.13, 12.55], [10.51, 12.66, 7.16], [10.71, 11.48, 10.76], [11.31, 0.5, 4.36], [6.25, 6.48, 7.48], [6.5, 3.01, 0.09], [5.16, 1.88, 11.01], [11.11, 8.7, 7.95], [6.28, 13.82, 10.74], [1.44, 1.05, 11.15], [3.76, 6.93, 4.54]], "Ge": [[12.58, 1.08, 9.26], [9.75, 7.59, 4.4], [0.45, 12.24, 4.89], [6.52, 12.06, 1.91], [2.12, 1.41, 5.39], [13.62, 1.56, 12.64], [2.96, 13.08, 1.18], [7.28, 0.11, 8.54], [0.22, 11.85, 13.36], [13.04, 8.8, 4.8], [1.01, 3.34, 10.28], [0.16, 6.69, 1.88], [9.22, 7.69, 6.82], [6.47, 9.34, 3.27], [13.91, 0.19, 2.04], [12.48, 10.58, 12.25]], "P": [[3.68, 13.1, 13.01], [13.73, 12.03, 2.72], [1.99, 12.26, 11.87], [2.67, 10.1, 11.81], [10.74, 0.82, 7.82], [13.06, 13.79, 14.0], [4.06, 2.34, 8.99]], "Se": [[0.07, 6.67, 8.78], [4.24, 2.29, 4.31], [1.79, 4.99, 2.21], [0.77, 8.45, 3.33], [13.81, 13.15, 9.3], [3.05, 4.33, 9.46], [2.87, 0.81, 7.94], [7.92, 7.49, 2.83], [7.59, 11.33, 3.92], [4.48, 9.23, 4.61], [0.47, 7.69, 13.85], [7.78, 0.61, 5.23], [2.19, 9.55, 9.64], [5.72, 9.99, 1.07], [9.18, 2.61, 2.51], [7.49, 13.72, 0.54], [8.21, 9.63, 12.45], [13.18, 14.02, 5.81], [2.52, 7.33, 6.6], [7.08, 8.71, 6.94], [11.61, 1.7, 11.32], [13.46, 8.91, 10.89], [11.94, 6.13, 1.82], [2.59, 13.01, 5.33], [4.74, 13.39, 2.71], [8.51, 5.61, 7.79], [0.14, 10.3, 6.23], [8.44, 12.12, 8.27], [1.96, 1.1, 1.77], [13.8, 2.87, 8.3], [5.04, 11.47, 7.9], [10.98, 9.62, 3.93], [5.68, 7.29, 10.9], [11.53, 9.78, 0.2]]}}, "density": {"method": "The volume that VASP's r²SCAN+rVV10 gave after the learned potential's quench.", "known_error": "It was about 4% under the measured density in 32 chalcogenide glasses and films.", "g_per_cm3": 4.42}, "thermal_conductivity": {"method": "Calculated by the harmonic theory of Allen and Feldman, in r²SCAN+rVV10 without spin, by our plane-wave PAW DFT code. That relaxed the cell's atoms again at its volume, to 0.003 eV/Å, and found its force constants by perturbation theory, at 300 eV and Γ. They were interpolated to 4×4×4 wavevectors, with the long-ranged forces of the Born charges. A mode's diffusivity sums its couplings to the others by the heat flux, and we gave that sum's delta function a Gaussian's standard deviation of 0.46 meV, which is four spacings of the lower half of the modes. The modes have Bose–Einstein statistics, and the structure is frozen at every temperature. Anharmonicity, the long free paths of sound waves, any electrons' heat and a film's interfaces are left out.", "known_error": "It usually reads low, and it failed its check on changes. For about 35 chalcogenide glasses and films at room temperature, it gave a median of about 0.75 of the measured value, and 0.6 to 1.15 for eight in ten. Most bulk selenides read about 0.7, as did Ge₂Sb₂Te₅, the best-measured film, while one laboratory's films and two Te-rich glasses mostly read high. It followed the changes among bulk Ge–Ga–Se glasses, but among like tellurides it did worse than assuming none. Other temperatures are unchecked, and many such glasses soften or crystallise below 600 K.", "cautions": ["Some of these results are doubtful; see the notes after them."], "at_300_k_w_per_m_k": 0.159, "along_x_y_and_z_at_300_k_w_per_m_k": [0.181, 0.14, 0.154], "by_temperature_w_per_m_k": {"100 K": 0.143, "150 K": 0.152, "200 K": 0.156, "250 K": 0.158, "300 K": 0.159, "400 K": 0.16, "500 K": 0.16, "600 K": 0.161}, "notes_on_the_results": {"cautions": ["In this cell, some interpolated modes away from Γ are imaginary, and are left out."]}}, "dielectric_response": {"method": "Perturbation theory in r²SCAN+rVV10 by our DFT code, on one shifted k-point, with the ions' part from the harmonic modes at Γ. One soft mode can dominate that part in a cell.", "known_error": "These weren't checked against measurements, and defect levels in a quenched cell's gap can inflate them. In 99 chalcogenide cells the electronic constant was a median 6% above that of a method in VASP, and the static one 9%.", "electronic_dielectric_constant": 9.91, "static_dielectric_constant": 15.1, "mean_born_charges_e": {"As": 0.43, "Ge": 2.09, "P": -0.3, "Se": -1.48}}, "run_times": ["r²SCAN+rVV10 relaxation, perturbation theory with a field and Allen–Feldman sums in our DFT code (102 atoms): 984 s on 16 vCPUs (AMD EPYC)."]}